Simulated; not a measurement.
{"formula": "Cs2MgCl4", "space_group": "Pnma", "property": "infrared spectrum", "method": {"name": "r²SCAN+rVV10, from the harmonic vibrations at Γ and the Born charges, with the response to a field in r²SCAN", "program": "dft", "known_error": "In our tests of r²SCAN on 200 measured infrared and Raman lines of 41 crystals, half of the frequencies were within 1.6% and nine in ten within 7%, soft ones worst, but no intensity was compared with a measurement."}, "notes": ["By symmetry, the optical modes are 13Ag + 8B1g + 13B2g + 8B3g, seen in Raman spectra alone; 12B1u + 7B2u + 12B3u, seen in infrared spectra alone; and 8Au, seen in neither.", "Only a few kinds of bond are examined in naming a mode's motion, so it may also stretch others.", "The lines are at their harmonic, transverse frequencies. Stability away from Γ wasn't calculated. Intensities are areas, averaged over directions and for a mole of the formula as it's written. A relative one has the largest as 100, and is null where symmetry forbids the line. Brackets give the direction of the field that is absorbed. Only the main shares of the kinetic energy are given.", "The remaining notes are on the crystal's structure and ground state.", "A real form can lie above another if it is made at high pressure or temperature. DFT can also misrank two forms, as r²SCAN puts rutile above anatase, and hcp Co above bcc.", "The gap of a halide in r²SCAN+rVV10 is typically 25 to 35% too narrow, by our tests."], "caution": "Some of these results are doubtful; see the notes after them.", "structure": {"cell": {"a": 9.783, "b": 7.346, "c": 12.96}, "sites": [["Cs", "4c", 0.0234, 0.25, 0.1749], ["Cs", "4c", 0.3628, 0.25, 0.9046], ["Mg", "4c", 0.2673, 0.25, 0.5776], ["Cl", "4c", 0.0032, 0.25, 0.9015], ["Cl", "4c", 0.1881, 0.25, 0.4087], ["Cl", "8d", 0.1722, -0.0049, 0.6534]], "relaxed_in": "r²SCAN+rVV10", "starting_structure": "a measured one from the Crystallography Open Database"}, "values": {"infrared_active_lines": 31, "strongest_line_cm-1": 384, "its_intensity_km_per_mol": 194, "total_intensity_km_per_mol": 862, "highest_polar_longitudinal_frequency_cm-1": 409, "lines": [{"frequency_cm-1": 22, "symmetry": "Ag", "relative_intensity": null, "raman_active": true, "kinetic_energy": "Cs 72%, Cl 25%"}, {"frequency_cm-1": 23, "symmetry": "B3g", "relative_intensity": null, "raman_active": true, "kinetic_energy": "Cl 84%, Cs 16%", "motion": "turns MgCl₄ groups"}, {"frequency_cm-1": 24, "symmetry": "B1g", "relative_intensity": null, "raman_active": true, "kinetic_energy": "Cl 66%, Cs 26%"}, {"frequency_cm-1": 26, "symmetry": "Au", "relative_intensity": null, "raman_active": false, "kinetic_energy": "Cs 59%, Cl 38%"}, {"frequency_cm-1": 27, "symmetry": "B3u (∥ a)", "relative_intensity": 0, "raman_active": false, "kinetic_energy": "Cs 92%"}, {"frequency_cm-1": 27, "symmetry": "B2g", "relative_intensity": null, "raman_active": true, "kinetic_energy": "Cs 82%, Cl 17%"}, {"frequency_cm-1": 28, "symmetry": "B1u (∥ c)", "relative_intensity": 2, "raman_active": false, "kinetic_energy": "Cs 68%, Cl 28%"}, {"frequency_cm-1": 28, "symmetry": "B2u (∥ b)", "relative_intensity": 4, "raman_active": false, "kinetic_energy": "Cl 89%", "motion": "turns MgCl₄ groups"}, {"frequency_cm-1": 35, "symmetry": "Ag", "relative_intensity": null, "raman_active": true, "kinetic_energy": "Cs 81%, Cl 18%"}, {"frequency_cm-1": 36, "symmetry": "B1u (∥ c)", "relative_intensity": 6, "raman_active": false, "kinetic_energy": "Cs 78%, Cl 20%"}, {"frequency_cm-1": 37, "symmetry": "Au", "relative_intensity": null, "raman_active": false, "kinetic_energy": "Cs 73%, Cl 27%"}, {"frequency_cm-1": 38, "symmetry": "B1g", "relative_intensity": null, "raman_active": true, "kinetic_energy": "Cs 84%, Cl 16%"}, {"frequency_cm-1": 41, "symmetry": "B3g", "relative_intensity": null, "raman_active": true, "kinetic_energy": "Cs 86%"}, {"frequency_cm-1": 43, "symmetry": "B2g", "relative_intensity": null, "raman_active": true, "kinetic_energy": "Cs 84%"}, {"frequency_cm-1": 44, "symmetry": "B3g", "relative_intensity": null, "raman_active": true, "kinetic_energy": "Cs 66%, Cl 32%"}, {"frequency_cm-1": 47, "symmetry": "B1g", "relative_intensity": null, "raman_active": true, "kinetic_energy": "Cs 61%, Cl 38%"}, {"frequency_cm-1": 48, "symmetry": "Au", "relative_intensity": null, "raman_active": false, "kinetic_energy": "Cl 75%, Cs 23%"}, {"frequency_cm-1": 49, "symmetry": "B2u (∥ b)", "relative_intensity": 0, "raman_active": false, "kinetic_energy": "Cs 92%"}, {"frequency_cm-1": 49, "symmetry": "Ag", "relative_intensity": null, "raman_active": true, "kinetic_energy": "Cs 56%, Cl 39%"}, {"frequency_cm-1": 52, "symmetry": "B3u (∥ a)", "relative_intensity": 0, "raman_active": false, "kinetic_energy": "Cs 71%, Cl 28%"}, {"frequency_cm-1": 54, "symmetry": "Ag", "relative_intensity": null, "raman_active": true, "kinetic_energy": "Cs 88%"}, {"frequency_cm-1": 55, "symmetry": "B2g", "relative_intensity": null, "raman_active": true, "kinetic_energy": "Cs 68%, Cl 24%"}, {"frequency_cm-1": 56, "symmetry": "Au", "relative_intensity": null, "raman_active": false, "kinetic_energy": "Cl 72%, Cs 28%", "motion": "turns MgCl₄ groups"}, {"frequency_cm-1": 59, "symmetry": "B3u (∥ a)", "relative_intensity": 3, "raman_active": false, "kinetic_energy": "Cs 90%"}, {"frequency_cm-1": 60, "symmetry": "B2u (∥ b)", "relative_intensity": 16, "raman_active": false, "kinetic_energy": "Cl 83%, Cs 16%", "motion": "turns MgCl₄ groups"}, {"frequency_cm-1": 62, "symmetry": "B3g", "relative_intensity": null, "raman_active": true, "kinetic_energy": "Cl 77%, Cs 15%", "motion": "shifts MgCl₄ groups"}, {"frequency_cm-1": 64, "symmetry": "B2g", "relative_intensity": null, "raman_active": true, "kinetic_energy": "Cs 73%, Cl 27%"}, {"frequency_cm-1": 66, "symmetry": "Ag", "relative_intensity": null, "raman_active": true, "kinetic_energy": "Cl 52%, Cs 44%"}, {"frequency_cm-1": 70, "symmetry": "B1u (∥ c)", "relative_intensity": 4, "raman_active": false, "kinetic_energy": "Cl 56%, Cs 44%"}, {"frequency_cm-1": 70, "symmetry": "B1g", "relative_intensity": null, "raman_active": true, "kinetic_energy": "Cl 85%"}, {"frequency_cm-1": 72, "symmetry": "B3g", "relative_intensity": null, "raman_active": true, "kinetic_energy": "Cl 84%", "motion": "turns MgCl₄ groups"}, {"frequency_cm-1": 74, "symmetry": "B1u (∥ c)", "relative_intensity": 6, "raman_active": false, "kinetic_energy": "Cs 66%, Cl 34%"}, {"frequency_cm-1": 76, "symmetry": "Au", "relative_intensity": null, "raman_active": false, "kinetic_energy": "Cl 81%"}, {"frequency_cm-1": 77, "symmetry": "B3u (∥ a)", "relative_intensity": 3, "raman_active": false, "kinetic_energy": "Cl 73%, Cs 27%", "motion": "turns MgCl₄ groups"}, {"frequency_cm-1": 77, "symmetry": "B2u (∥ b)", "relative_intensity": 14, "raman_active": false, "kinetic_energy": "Cl 80%, Cs 17%"}, {"frequency_cm-1": 77, "symmetry": "B1g", "relative_intensity": null, "raman_active": true, "kinetic_energy": "Cl 86%"}, {"frequency_cm-1": 78, "symmetry": "B2g", "relative_intensity": null, "raman_active": true, "kinetic_energy": "Cl 72%, Cs 24%"}, {"frequency_cm-1": 82, "symmetry": "Ag", "relative_intensity": null, "raman_active": true, "kinetic_energy": "Cl 82%"}, {"frequency_cm-1": 85, "symmetry": "B2g", "relative_intensity": null, "raman_active": true, "kinetic_energy": "Cl 57%, Cs 37%"}, {"frequency_cm-1": 86, "symmetry": "B1u (∥ c)", "relative_intensity": 14, "raman_active": false, "kinetic_energy": "Cl 60%, Cs 36%"}, {"frequency_cm-1": 87, "symmetry": "B3u (∥ a)", "relative_intensity": 2, "raman_active": false, "kinetic_energy": "Cl 77%, Mg 15%", "motion": "shifts MgCl₄ groups"}, {"frequency_cm-1": 94, "symmetry": "B1u (∥ c)", "relative_intensity": 8, "raman_active": false, "kinetic_energy": "Cl 53%, Cs 40%", "motion": "shifts MgCl₄ groups"}, {"frequency_cm-1": 96, "symmetry": "Ag", "relative_intensity": null, "raman_active": true, "kinetic_energy": "Cl 64%, Cs 26%", "motion": "shifts MgCl₄ groups"}, {"frequency_cm-1": 96, "symmetry": "B2g", "relative_intensity": null, "raman_active": true, "kinetic_energy": "Cl 71%, Cs 18%", "motion": "shifts MgCl₄ groups"}, {"frequency_cm-1": 100, "symmetry": "B3u (∥ a)", "relative_intensity": 26, "raman_active": false, "kinetic_energy": "Cl 53%, Cs 38%", "motion": "shifts MgCl₄ groups"}, {"frequency_cm-1": 103, "symmetry": "Au", "relative_intensity": null, "raman_active": false, "kinetic_energy": "Cl 95%", "motion": "bends MgCl₄ groups"}, {"frequency_cm-1": 104, "symmetry": "B2u (∥ b)", "relative_intensity": 3, "raman_active": false, "kinetic_energy": "Cl 98%", "motion": "bends MgCl₄ groups"}, {"frequency_cm-1": 106, "symmetry": "B1g", "relative_intensity": null, "raman_active": true, "kinetic_energy": "Cl 97%", "motion": "bends MgCl₄ groups"}, {"frequency_cm-1": 110, "symmetry": "B3g", "relative_intensity": null, "raman_active": true, "kinetic_energy": "Cl 97%", "motion": "bends MgCl₄ groups"}, {"frequency_cm-1": 113, "symmetry": "B3u (∥ a)", "relative_intensity": 1, "raman_active": false, "kinetic_energy": "Cl 90%", "motion": "bends MgCl₄ groups"}, {"frequency_cm-1": 114, "symmetry": "Ag", "relative_intensity": null, "raman_active": true, "kinetic_energy": "Cl 80%, Cs 19%", "motion": "bends MgCl₄ groups"}, {"frequency_cm-1": 114, "symmetry": "B2g", "relative_intensity": null, "raman_active": true, "kinetic_energy": "Cl 91%", "motion": "bends MgCl₄ groups"}, {"frequency_cm-1": 120, "symmetry": "B1u (∥ c)", "relative_intensity": 0, "raman_active": false, "kinetic_energy": "Cl 95%", "motion": "bends MgCl₄ groups"}, {"frequency_cm-1": 139, "symmetry": "Au", "relative_intensity": null, "raman_active": false, "kinetic_energy": "Cl 79%, Mg 21%", "motion": "bends MgCl₄ groups"}, {"frequency_cm-1": 140, "symmetry": "Ag", "relative_intensity": null, "raman_active": true, "kinetic_energy": "Cl 79%, Mg 20%", "motion": "bends MgCl₄ groups"}, {"frequency_cm-1": 141, "symmetry": "B2u (∥ b)", "relative_intensity": 8, "raman_active": false, "kinetic_energy": "Cl 77%, Mg 21%", "motion": "bends MgCl₄ groups"}, {"frequency_cm-1": 142, "symmetry": "B3u (∥ a)", "relative_intensity": 4, "raman_active": false, "kinetic_energy": "Cl 81%", "motion": "bends MgCl₄ groups"}, {"frequency_cm-1": 142, "symmetry": "B3g", "relative_intensity": null, "raman_active": true, "kinetic_energy": "Cl 81%, Mg 19%", "motion": "bends MgCl₄ groups"}, {"frequency_cm-1": 142, "symmetry": "B1u (∥ c)", "relative_intensity": 5, "raman_active": false, "kinetic_energy": "Cl 73%, Mg 25%", "motion": "bends MgCl₄ groups"}, {"frequency_cm-1": 143, "symmetry": "B1g", "relative_intensity": null, "raman_active": true, "kinetic_energy": "Cl 78%, Mg 19%", "motion": "bends MgCl₄ groups"}, {"frequency_cm-1": 147, "symmetry": "B2g", "relative_intensity": null, "raman_active": true, "kinetic_energy": "Cl 76%, Mg 19%", "motion": "bends MgCl₄ groups"}, {"frequency_cm-1": 150, "symmetry": "B1u (∥ c)", "relative_intensity": 0, "raman_active": false, "kinetic_energy": "Cl 85%", "motion": "bends MgCl₄ groups"}, {"frequency_cm-1": 152, "symmetry": "B3u (∥ a)", "relative_intensity": 11, "raman_active": false, "kinetic_energy": "Cl 82%, Mg 16%", "motion": "bends MgCl₄ groups"}, {"frequency_cm-1": 154, "symmetry": "Ag", "relative_intensity": null, "raman_active": true, "kinetic_energy": "Cl 85%", "motion": "bends MgCl₄ groups"}, {"frequency_cm-1": 156, "symmetry": "B2g", "relative_intensity": null, "raman_active": true, "kinetic_energy": "Cl 88%", "motion": "bends MgCl₄ groups"}, {"frequency_cm-1": 272, "symmetry": "B3u (∥ a)", "relative_intensity": 0, "raman_active": false, "kinetic_energy": "Cl 99%", "motion": "stretches Mg–Cl symmetrically"}, {"frequency_cm-1": 272, "symmetry": "Ag", "relative_intensity": null, "raman_active": true, "kinetic_energy": "Cl 99%", "motion": "stretches Mg–Cl symmetrically"}, {"frequency_cm-1": 273, "symmetry": "B2g", "relative_intensity": null, "raman_active": true, "kinetic_energy": "Cl 99%", "motion": "stretches Mg–Cl symmetrically"}, {"frequency_cm-1": 273, "symmetry": "B1u (∥ c)", "relative_intensity": 0, "raman_active": false, "kinetic_energy": "Cl 99%", "motion": "stretches Mg–Cl symmetrically"}, {"frequency_cm-1": 372, "symmetry": "Ag", "relative_intensity": null, "raman_active": true, "kinetic_energy": "Mg 66%, Cl 34%", "motion": "stretches Mg–Cl antisymmetrically"}, {"frequency_cm-1": 377, "symmetry": "B1u (∥ c)", "relative_intensity": 92, "raman_active": false, "kinetic_energy": "Mg 65%, Cl 35%", "motion": "stretches Mg–Cl antisymmetrically"}, {"frequency_cm-1": 378, "symmetry": "B2g", "relative_intensity": null, "raman_active": true, "kinetic_energy": "Mg 66%, Cl 34%", "motion": "stretches Mg–Cl antisymmetrically"}, {"frequency_cm-1": 383, "symmetry": "B3u (∥ a)", "relative_intensity": 98, "raman_active": false, "kinetic_energy": "Mg 67%, Cl 33%", "motion": "stretches Mg–Cl antisymmetrically"}, {"frequency_cm-1": 384, "symmetry": "B1g", "relative_intensity": null, "raman_active": true, "kinetic_energy": "Mg 67%, Cl 33%", "motion": "stretches Mg–Cl antisymmetrically"}, {"frequency_cm-1": 384, "symmetry": "Au", "relative_intensity": null, "raman_active": false, "kinetic_energy": "Mg 67%, Cl 33%", "motion": "stretches Mg–Cl antisymmetrically"}, {"frequency_cm-1": 384, "symmetry": "B2u (∥ b)", "relative_intensity": 100, "raman_active": false, "kinetic_energy": "Mg 67%, Cl 33%", "motion": "stretches Mg–Cl antisymmetrically"}, {"frequency_cm-1": 384, "symmetry": "B3g", "relative_intensity": null, "raman_active": true, "kinetic_energy": "Mg 67%, Cl 33%", "motion": "stretches Mg–Cl antisymmetrically"}, {"frequency_cm-1": 390, "symmetry": "Ag", "relative_intensity": null, "raman_active": true, "kinetic_energy": "Mg 69%, Cl 31%", "motion": "stretches Mg–Cl antisymmetrically"}, {"frequency_cm-1": 391, "symmetry": "B1u (∥ c)", "relative_intensity": 3, "raman_active": false, "kinetic_energy": "Mg 69%, Cl 31%", "motion": "stretches Mg–Cl antisymmetrically"}, {"frequency_cm-1": 396, "symmetry": "B2g", "relative_intensity": null, "raman_active": true, "kinetic_energy": "Mg 69%, Cl 31%", "motion": "stretches Mg–Cl antisymmetrically"}, {"frequency_cm-1": 398, "symmetry": "B3u (∥ a)", "relative_intensity": 8, "raman_active": false, "kinetic_energy": "Mg 66%, Cl 34%", "motion": "stretches Mg–Cl antisymmetrically"}]}, "ground_state": {"method": "r²SCAN+rVV10", "program": "dft", "energy_above_hull_meV_per_atom": 30, "magnetic_order": "none"}, "notes_on_the_results": {"notes": ["The second strongest line, at 383 cm⁻¹, is 98% as strong as the strongest, so a small error could make them change places.", "The Born charges, as means over directions and each element's atoms, are 1.29 for Cs, 1.78 for Mg and −1.09 for Cl. A line's dipole needn't follow from the mean Born charges, since their principal values run from −1.41 to −0.89 for Cl.", "The remaining notes are on the crystal's structure and ground state.", "Another structure of this formula, one built by analogy with a form of Cs₂CaCl₄, in space group I4/mmm, lies 28 meV per atom below the crystal."]}, "run_times": {"this_property": ["r²SCAN+rVV10 finite-difference Γ-point phonons with their ground state (28 atoms, 12 k-points): 2.3 min on 16 vCPUs (AMD EPYC).", "r²SCAN DFPT permittivity and Born charges with their ground state (28 atoms, 12 k-points, further k-points of its own for the field's response): 33 s on 16 vCPUs (AMD EPYC).", "Together these used 46 vCPU-minutes."]}}